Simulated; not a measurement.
{"formula": "NaSrFe2Cl8", "space_group": "C2/m", "property": "a calculation that gave no result", "of": {"calculation": "a sum over the Fermi surface"}, "method": {"name": "a sum over the Fermi surface, for the crystal as relaxed in r²SCAN+U+rVV10 (U = 2.5 eV on Fe)", "program": "dft"}, "notes": ["The remaining notes are on the crystal's structure and ground state.", "r²SCAN+U+rVV10 can choose the wrong magnetic order, or give one to a crystal that really has none.", "With a U, an order of the d orbitals can distort a crystal far more than it really does."], "caution": "The crystal's structure or ground state is in some doubt; see the notes after the results.", "structure": {"cell": {"a": 10.115, "b": 7.438, "c": 8.718, "beta": 91.15}, "sites": [["Na", "2a", 0, 0, 0], ["Sr", "2c", 0, 0, 0.5], ["Fe", "4i", 0.378, 0, 0.2365], ["Cl", "4i", 0.2689, 0, 0.0151], ["Cl", "4i", 0.2848, 0, 0.4713], ["Cl", "8j", 0.0078, 0.2467, 0.2418]], "relaxed_in": "r²SCAN+U+rVV10 (U = 2.5 eV on Fe)", "starting_structure": "a calculated one from the Alexandria database"}, "ground_state": {"method": "r²SCAN+U+rVV10", "program": "dft", "energy_above_hull_meV_per_atom": 95, "magnetic_order": "ferromagnetic", "kind_of_order_is_decided_in_this_method": false}, "notes_on_the_results": {"notes": ["The sums over the Fermi surface didn't settle. Its pockets are too small for the densest k-meshes that were used.", "The remaining notes are on the crystal's structure and ground state.", "The crystal's relaxation moved far from the starting structure.", "The crystal's relaxation began in space group P-3m1 with 12 atoms in the primitive cell, and didn't keep that symmetry.", "The magnetic order is undecided, since the lowest states are too close to rank with confidence.", "The ground state's Fermi level lies less than 0.1 eV above a gap of about 1.2 eV, with 1 electron between them for every 12 atoms, and less than 0.1 eV below a gap of about 1.6 eV, with 1 hole between them for every 12 atoms.", "The crystal comes out as a metal with its U, which suits insulators: a U favours moments, and an order of charges or orbitals that would open a gap can be missed."]}, "run_times": {"this_calculation": ["r²SCAN+U+rVV10 single point with band energies, 44 runs (12 atoms, 288 k-points, spin-polarised): from 59 s (bands at 631 k-points) to 3.9 min (bands at 662 k-points) on 16 vCPUs, summing to 81 min.", "BoltzTraP2, band interpolation and Boltzmann transport, 4 runs (12 atoms, 2 bands): from 2 s (122 irreducible k-points) to 44 s (2,521 irreducible k-points) on 4 vCPUs (Intel Xeon), summing to 52 s.", "BoltzTraP2, band interpolation and Boltzmann transport, 2 runs (12 atoms, 2 bands): 2.1 min (7,652 irreducible k-points) and 13 min (15,886 irreducible k-points) on 32 vCPUs (Intel Xeon).", "Together these used 30 vCPU-hours."]}}